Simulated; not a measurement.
{"formula": "La2WO6", "space_group": "Pmn2_1", "property": "point defect", "of": {"defect": "N on O's site", "site": ["O", "2a", 0, 0.4482, 0.5373]}, "method": {"name": "r²SCAN supercell at one k-point, searched from several starting structures in PBEsol, corrected for its size, and set against HSE06's band edges", "program": "VASP 6.6.1, with our DFT code for the band edges and the permittivity, and pydefect 0.10.1 for the correction", "known_error": "Twenty-four acceptors' levels were 0.26 eV from measured ones on average, and mostly too deep; formation energies were 0.5 eV off for Schottky and Frenkel pairs, nearly all in halides, and a like calculation of neutral oxygen vacancies was 0.8 eV off."}, "notes": ["The remaining notes are on the crystal's structure and ground state.", "A real form can lie above another if it is made at high pressure or temperature. DFT can also misrank two forms, as r²SCAN puts rutile above anatase, and hcp Co above bcc.", "In a wide-gap oxide of Ti, V, Nb, Ta, Mo or W, the gap in r²SCAN is typically 0 to 15% below the measured edge of absorption, by our tests."], "caution": "Some of these results are doubtful; see the notes after them.", "values": {"host_band_gap_eV": 4.34, "stable_charges": null, "transition_levels": [{"charges": "+3/+2", "above_valence_band_eV": 0.94, "below_conduction_band_eV": 3.39}, {"charges": "+2/+1", "above_valence_band_eV": null, "below_conduction_band_eV": null}, {"charges": "+1/-1", "above_valence_band_eV": null, "below_conduction_band_eV": null}], "formation_energy_with_fermi_level_at_valence_band_top_eV": {"+3": -2.48, "+2": -1.53, "+1": null, "-1": 3.9}, "formation_energy_with_fermi_level_in_mid_gap_eV": null, "growth_for_these_energies": {"favours_the_defect": "most", "chemical_potentials_from_elements_at_0_K_eV": {"N": -1.03, "O": -3.61}, "in_equilibrium_with": ["N₂ gas at 1000 K and 1 bar", "elemental W", "solid La₆WO₁₂ from the Materials Project"]}, "unpaired_electrons": {"+3": 0, "+2": 1, "+1": 0, "-1": 0}}, "structure": {"cell": {"a": 16.578, "b": 8.89, "c": 5.529}, "sites": [["La", "2a", 0, 0.0371, 0], ["La", "2a", 0, 0.7106, 0.4158], ["La", "4b", 0.1598, 0.0059, 0.5065], ["La", "4b", 0.1811, 0.3411, 0.0371], ["W", "2a", 0, 0.2492, 0.5205], ["W", "4b", 0.1682, 0.7299, 0.989], ["O", "2a", 0, 0.0077, 0.5414], ["O", "2a", 0, 0.4482, 0.5373], ["O", "4b", 0.0794, 0.2117, 0.2743], ["O", "4b", 0.0837, 0.2139, 0.7565], ["O", "4b", 0.0957, 0.874, 0.17], ["O", "4b", 0.0996, 0.7709, 0.7283], ["O", "4b", 0.1108, 0.5828, 0.1494], ["O", "4b", 0.2296, 0.572, 0.8593], ["O", "4b", 0.2416, 0.798, 0.231], ["O", "4b", 0.2449, 0.8608, 0.7701]], "relaxed_in": "r²SCAN", "starting_structure": "a measured one from the Crystallography Open Database"}, "ground_state": {"method": "r²SCAN", "program": "our DFT code", "energy_above_hull_meV_per_atom": 7, "magnetic_order": "none"}, "notes_on_the_results": {"notes": ["Charges from +3 to −1 were calculated, in a supercell of 108 atoms whose images lie 10.5 Å apart. There, at one mean-value k-point, away from Γ, VASP relaxed 17 defect structures with PBEsol, and then, with r²SCAN, the best at each charge that the defect held. A relaxation stops, often at its first step in the second functional, once it is predicted to gain under 4 meV more in the first or 8 meV in the second, and that gain is counted. One that runs out of steps may have up to 50 meV left. The size correction (after Kumagai and Oba) uses a static permittivity of 18 to 25 by axis. Of three sites it is on the one that is lowest at a charge of −1, by 0.05 and 0.76 eV in PBEsol. Its other charges were started only there, and on another site its levels may differ. Of the ten sites that O has, only three were calculated.", "Aligned by the mean electrostatic potential, HSE06's valence-band top lies 0.70 eV below r²SCAN's, and its conduction-band bottom 0.43 eV above r²SCAN's, whose gap is 3.21 eV with the supercell's settings. These values leave out spin–orbit coupling, which narrows the ground state's gap by 0.04 eV. Unless it is said below, a deep level stays put while those edges move, so its depth changes by that edge's shift.", "At a charge of −1, it has 1 W at 1.73 Å and 1 La at 2.40 Å, where O had 1 W at 1.77 Å and 1 La at 2.43 Å. At a charge of +2, with one unpaired electron and 88% of the atoms' spin on one N and one O, it has 1 O at 1.31 Å, where O had 1 W at 1.77 Å and 1 La at 2.43 Å (of which 1 La is now 2.68 Å away and 1 W is now 1.99 Å away), and lies 0.5 Å off the site, and one O atom has moved 1.4 Å towards the defect's site. At a charge of +3, it has 1 O at 1.21 Å, where O had 1 W at 1.77 Å and 1 La at 2.43 Å (of which 1 La is now 2.81 Å away and 1 W is now 2.10 Å away), and lies 0.6 Å off the site, and one O atom has moved 1.5 Å towards the defect's site.", "These further numbers aren't settled. The distortion that traps the hole costs 0.91 eV, so that its light would peak at 2.14 eV.", "The closed shell at a charge of +1 came out unstable beside a stable open one, from whose structure it wasn't started. So a lower form or spin of it may have been missed, and its energy and levels aren't settled. That charge may be the lowest in mid-gap, so the energy there isn't settled.", "These numbers aren't settled, and are only for information. The charges that came out stable are +3, +2 and −1. With the Fermi level at the valence-band top, the formation energy came out at 0.52 eV at a charge of +1. Counted from the valence-band top, the runs put the level (+2/−1) at 1.81 eV. In mid-gap the formation energy came out at 1.73 eV.", "With the Fermi level at the valence-band top, the formation energy is 2.60 eV at a charge of 0. By these runs that charge is never stable.", "N₂ and O₂ are taken as no richer than at 1000 K and 1 bar, and all else is at 0 K. With the Fermi level less than 0.83 eV above the valence-band top, or less than 0.44 eV below the conduction-band bottom, its energy is below zero, so it would form until it had pushed the Fermi level back.", "By this method, the last hole at a charge of +3 is bound hardly more deeply, if at all, than one that traps itself in the perfect crystal, which gains 0.93 eV with its self-interaction avoided. So it may belong or pass to the host, and that charge may not be stable. Its structure at a charge of +1 isn't described here, and may differ by bonds that are broken or made. Only the nearest neighbours are listed, so longer bonds may be left out. In such a compound of W, HSE06's gap may be too wide as well as too narrow, and the levels' depths err with it. The edges' error also passes into the formation energies of charged states, and of those with a shallow or localised carrier.", "The remaining notes are on the crystal's structure and ground state.", "The crystal lies 7 meV per atom above another structure of this formula, one from the Materials Project in space group P2_12_12_1."]}, "run_times": {"this_property": ["Our DFT code, r²SCAN single point (54 atoms, 12 k-points): 43 s on 4 vCPUs (AMD EPYC).", "Our DFT code, HSE06 single point with band energies (54 atoms, 8 k-points, bands at 2 k-points): 6.3 min on 32 vCPUs (AMD EPYC).", "Our DFT code, r²SCAN single point with band energies (54 atoms, 30 k-points, bands at 4 k-points): 30 s on 16 vCPUs (AMD EPYC).", "Our DFT code, r²SCAN DFPT Γ-point phonons, permittivity and Born charges with their ground state (54 atoms, 12 k-points, further k-points of its own for the field's response): 8.0 min on 16 vCPUs (AMD EPYC).", "pydefect, finite-size charge corrections, 27 runs: 2 to 6 s each on 4 vCPUs, summing to 74 s.", "Its runs, timed or not, include those on the perfect crystal, and any on an element, but not those behind its hull of competing phases."]}}